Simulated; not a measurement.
{"formula": "Ag6HgF12", "space_group": "R-3", "property": "orbital make-up of the electronic states", "method": {"name": "r²SCAN, with Löwdin's projections of the states", "program": "our DFT code", "known_error": "In our tests on 61 crystals, our DFT code and VASP agreed within 0.05 eV on a centre and 1 point on a share nine times in ten, but another choice of orbitals often changes a share by 10 to 60% of itself, and typically moves a centre by 0.1 eV, or by 0.3 for an early metal's d and 0.7 for a metal's p."}, "notes": ["Our DFT code projects the states on free atoms' orbitals, made orthogonal by Löwdin's method, and our own script averages over energy, so counts and shares are approximate.", "A shell's centre is the mean energy of the middle 80% of its filled states, over all its element's atoms, and its marks are the means around their 10% and 90% points. Its count includes its share of the bonds, so a formally empty shell has one too.", "What a shell has below the lowest energy that is counted, as in the 2s bands of N, O and F, is left out, so its count can be short.", "Energies are from the Fermi level, and states are counted down to −12 eV, or −17 for Hg 5d. A shell may have gaps between its marks, so its centre is a mean and needn't be a level. Weight in a distant band can pull a mark far out, and the centre too.", "Densities of states are of both spins, and are converged to about 5%, except beside narrow peaks and in dips. Those at the Fermi level are averaged over about 0.1 eV, so beside a steep edge they take in its tail.", "The rest of the states lies in shells that aren't named, such as most elements' outer s, or in no orbital, as between the atoms. Most metals' empty p shells aren't projected on, so their neighbours' counts and shares take in part of that weight.", "These states are calculated without spin–orbit coupling, which would split Hg 5d.", "The remaining notes are on the crystal's structure and ground state.", "Without a U, r²SCAN can turn an insulating oxide or halide with moments into a metal.", "r²SCAN can give a metal moments that are too large, or that the real one lacks, and can choose the wrong order."], "structure": {"cell": {"a": 10.409, "c": 9.156}, "sites": [["Ag", "18f", 0.0465, 0.2543, 0.6485], ["Hg", "3a", 0, 0, 0], ["F", "18f", 0.016, 0.2316, 0.4046], ["F", "18f", 0.0417, 0.2045, 0.8753]], "relaxed_in": "r²SCAN", "starting_structure": "a calculated one from the Alexandria database"}, "values": {"filled_shells": {"Ag 4d": {"electrons_per_atom": 9.5, "centre_eV": -2.28, "lower_mark_eV": -4.8, "upper_mark_eV": -1.0}, "Hg 5d": {"electrons_per_atom": 9.9, "centre_eV": -4.8, "lower_mark_eV": -6.4, "upper_mark_eV": -2.0}, "F 2p": {"electrons_per_atom": 5.7, "centre_eV": -3.94, "lower_mark_eV": -5.6, "upper_mark_eV": -1.4}}, "states_at_the_fermi_level_per_eV_per_atom": 0.38, "mean_states_per_eV_per_atom_in_ranges_from_the_fermi_level": {"−1.5 to 0 eV": 0.77, "−0.3 to 0 eV": 0.26, "0 to 0.3 eV": 0.42, "0 to 1.5 eV": 0.14}, "shares_at_the_fermi_level_percent": {"Ag 4d": 64, "F 2p": 32, "Hg 5d": 1, "the rest": 3}, "states_at_the_fermi_level_per_eV_per_atom_of_its_element": {"Ag 4d": 0.77, "Hg 5d": 0.059, "F 2p": 0.19}}, "ground_state": {"method": "r²SCAN", "program": "our DFT code", "energy_above_hull_meV_per_atom": 39, "magnetic_order": "ferromagnetic"}, "notes_on_the_results": {"notes": ["Within 1.5 eV of the Fermi level the density of states, per eV and atom and averaged over about 0.1 eV, is highest (1.54) at −1.40 eV. It stays above half of that from −2.53 to −0.78 eV, which reaches beyond those 1.5 eV. Within 1.5 eV of the Fermi level it is lowest (0.000) at +1.15 eV."]}, "run_times": {"this_property": ["Our DFT code, r²SCAN single point with density of states (19 atoms, 6×6×6 k-mesh, 10×10×10 k-mesh for the density of states, spin-polarised): 94 s on 16 vCPUs (Intel Xeon)."]}}